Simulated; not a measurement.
{"formula": "Cu2HfTe2Se", "space_group": "C2/m", "property": "point defect", "of": {"defect": "Al on Hf's site"}, "method": {"name": "HSE06 supercell at one k-point, with the atoms held where r²SCAN left them after a search in PBEsol, and corrected for its size", "program": "VASP 6.6.1, with our DFT code for the band gap and the permittivities, and pydefect 0.10.1 for the correction"}, "notes": ["Charges from +1 to −1 were calculated, in a supercell of 48 atoms whose images lie 10.8 Å apart. There, at one mean-value k-point, away from Γ, VASP relaxed eight defect structures with PBEsol, and then, with r²SCAN, the best at each charge that the defect held. A relaxation stops, often at its first step in the second functional, once it is predicted to gain under 4 meV more in the first or 8 meV in the second, and that gain is counted. One that runs out of steps may have up to 50 meV left. The size correction (after Kumagai and Oba) uses a static permittivity of 11 to 20 by axis.", "Only the nearest neighbours are listed, so longer bonds may be left out.", "A shallow level's depth isn't the hybrid's own, since the model takes its mass and permittivity from the study in r²SCAN.", "The remaining notes are on the crystal's structure and ground state.", "r²SCAN puts Cu's and Ag's filled d levels too high, so such a compound's gap is typically 0.6 to 1.1 eV too narrow, and can close."], "caution": "Some of these results are doubtful; see the notes after them.", "values": {"host_band_gap_eV": 0.89, "stable_charges": [0, -1], "transition_levels": [{"charges": "0/-1", "above_valence_band_eV": 0.02, "below_conduction_band_eV": 0.86, "kind": "shallow acceptor"}]}, "structure": {"cell": {"a": 19.885, "b": 4.021, "c": 7.238, "beta": 98.39}, "sites": [["Cu", "4i", 0.0451, 0, 0.1569], ["Cu", "4i", 0.287, 0, 0.5761], ["Hf", "4i", 0.3579, 0, 0.9488], ["Te", "4i", 0.2498, 0, 0.2166], ["Te", "4i", 0.419, 0, 0.6294], ["Se", "4i", 0.083, 0, 0.854]], "relaxed_in": "r²SCAN", "starting_structure": "a calculated one from the Open Quantum Materials Database"}, "ground_state": {"method": "r²SCAN", "program": "our DFT code", "energy_above_hull_meV_per_atom": 14, "magnetic_order": "none"}, "notes_on_the_results": {"notes": ["VASP then ran HSE06 on two of the defect's structures and on the perfect cell, with the atoms held. Those are the states that were stable in r²SCAN or might become so, and the hybrid hasn't tested any other charge. The valence-band top is the perfect cell's highest level, moved by r²SCAN's step from its k-point to the true top, and the gap of 0.9 eV is HSE06's by our DFT code. These values leave out spin–orbit coupling, which narrows the ground state's gap by 0.09 eV.", "As the Fermi level rises through the gap, the defect's charge goes from 0 to −1. (0/−1) is shallow: no deeper state of its hole was found, and a hydrogen-like model with a calculated band mass of 0.35 free-electron masses binds it by roughly 0.024 eV. No positive state was found to be stable in the gap.", "Counting from the valence-band top, the study from r²SCAN's energies, in the same gap, has (0/−1) shallow, about 0.024 eV from the valence-band top by a hydrogen-like model.", "At a charge of −1, it has 2 Se at 2.52 Å, 3 Cu at 2.64 to 3.01 Å and 4 Te at 2.66 to 3.22 Å, where Hf had 2 Se at 2.64 Å, 4 Te at 2.76 to 3.10 Å and 3 Cu at 2.86 to 2.96 Å.", "In HSE06 some of the charge is in a band at a charge of 0, so that state is left out.", "These further numbers aren't settled. A state at a charge of 0 isn't counted, since some of the charge is in a band. If it is counted, then by HSE06's own states, at 0 and −1, (0/−1) lies 0.04 eV inside the valence band. The energy of so spread a hole depends on the cell. At its one k-point, the perfect crystal's highest filled level lies 0.33 eV below the valence-band top, and the hole gains up to 0.11 eV by exchange with itself."], "on_the_method": {"known_error": "Only two deep acceptors' levels were checked, which were 0.06 and 0.13 eV deeper than measured."}}, "run_times": {"this_property": ["Our DFT code, r²SCAN single point (12 atoms, 36 k-points): 14 s on 4 vCPUs (AMD EPYC).", "Our DFT code, HSE06 single point with band energies (12 atoms, 64 k-points, bands at 4 k-points): 6.8 min on 16 vCPUs (AMD EPYC).", "Our DFT code, HSE06 single point (12 atoms, 64 k-points): 3.2 min on 16 vCPUs (AMD EPYC).", "Our DFT code, r²SCAN single point with band energies (12 atoms, 80 k-points, bands at 4 k-points): 19 s on 4 vCPUs (AMD EPYC).", "Our DFT code, r²SCAN DFPT Γ-point phonons, permittivity and Born charges with their ground state (12 atoms, 135 k-points, 375-point k-mesh for the density and further k-points of its own for the field's response): 5.8 min on 16 vCPUs (AMD EPYC).", "pydefect, finite-size charge corrections, 8 runs: 2 s each on 4 vCPUs, summing to 16 s.", "Its runs, timed or not, include those on the perfect crystal, and the semilocal search for the defect's structures."]}}